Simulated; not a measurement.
{"formula": "Bi3SbSe3", "space_group": "P2_1/m", "property": "dielectric response", "method": {"name": "r²SCAN perturbation theory for the field, and r²SCAN+rVV10 finite displacements for the vibrations, at 0 K", "program": "dft", "known_error": "In our tests of r²SCAN on salts of Pb or Bi, without spin–orbit coupling, the electronic permittivity was typically 26% too low where it was over 10 (6 crystals)."}, "notes": ["The indices and the reflectance, at normal incidence, hold well below the gap and above the vibrations, and the polarisability is by Clausius and Mossotti's relation. A single permittivity is a mean over directions, and the single index and the reflectance follow from the mean electronic permittivity. The principal indices are listed lowest first, and the birefringence is their spread.", "Tensors have x along a and y in the plane of a and b, and a Born tensor is that of the atom at its site's listed position, with a row for each direction of the field. An element's sites are numbered in the structure's order.", "The listed frequencies are harmonic, at Γ and transverse, with each degenerate set given once, and a negative one is imaginary. Stability away from Γ wasn't calculated.", "The remaining notes are on the crystal's structure and ground state.", "Without spin–orbit coupling, the gap in r²SCAN+rVV10 of a compound of Pb, Bi or Po can be far wider than the real one, as it is in PbTe and Bi₂Te₃.", "With spin–orbit coupling a gap in r²SCAN+rVV10 is usually too narrow, so it needn't be nearer the real one than the gap without."], "caution": "Some of these results are doubtful; see the notes after them.", "values": {"static_permittivity": null, "electronic_permittivity": 39.0, "ionic_permittivity": null, "refractive_index": 6.24, "principal_refractive_indices": [5.494, 6.394, 6.768], "birefringence": 1.275, "reflectance_below_the_gap": 0.524, "electronic_polarisability_Å3_per_formula_unit": 49.5, "static_permittivity_tensor": null, "electronic_permittivity_tensor": [[30.3, 0, 1.4], [0, 40.9, 0], [1.4, 0, 45.7]], "born_charges_e": [{"site": "Bi1", "mean": 7.25, "tensor": [[8.07, 0, 2.48], [0, 10.83, 0], [1.33, 0, 2.84]]}, {"site": "Bi2", "mean": 8.79, "tensor": [[6.87, 0, -0.1], [0, 8.04, 0], [-1.2, 0, 11.45]]}, {"site": "Bi3", "mean": 6.79, "tensor": [[2.28, 0, 0.45], [0, 6.62, 0], [1.9, 0, 11.48]]}, {"site": "Sb", "mean": -7.41, "tensor": [[-6.03, 0, 0.07], [0, -7.32, 0], [0.32, 0, -8.89]]}, {"site": "Se1", "mean": -7.15, "tensor": [[-8.33, 0, -1.08], [0, -11.23, 0], [-1.14, 0, -1.88]]}, {"site": "Se2", "mean": -2.29, "tensor": [[-1.44, 0, -1.03], [0, -3.27, 0], [-0.51, 0, -2.15]]}, {"site": "Se3", "mean": -5.98, "tensor": [[-1.43, 0, -0.79], [0, -3.67, 0], [-0.71, 0, -12.84]]}], "infrared_active_frequencies_cm-1": [-24, 23, 32, 39, 50, 57, 69, 70, 81, 93, 101, 118, 122, 136, 140, 144, 152, 172], "permittivity_that_each_adds": null, "other_optical_frequencies_cm-1": [22, 23, 31, 33, 41, 52, 62, 65, 74, 76, 78, 93, 95, 103, 121, 126, 137, 142, 151, 159, 177], "highest_polar_longitudinal_frequency_cm-1": 176}, "structure": {"cell": {"a": 8.706, "b": 4.248, "c": 12.115, "beta": 91.63}, "sites": [["Bi", "2e", 0.0985, 0.25, 0.1468], ["Bi", "2e", 0.617, 0.25, 0.1476], ["Bi", "2e", 0.641, 0.25, 0.6222], ["Sb", "2e", 0.6247, 0.25, 0.881], ["Se", "2e", 0.1191, 0.25, 0.876], ["Se", "2e", 0.1266, 0.25, 0.3716], ["Se", "2e", 0.6016, 0.25, 0.3794]], "relaxed_in": "r²SCAN+rVV10", "starting_structure": "a calculated one from the Alexandria database"}, "ground_state": {"method": "r²SCAN+rVV10", "program": "dft", "energy_above_hull_meV_per_atom": 80, "magnetic_order": "none"}, "notes_on_the_results": {"notes": ["The least direct gap is only 0.62 eV in r²SCAN+rVV10, whose gaps are usually too narrow, and spin–orbit coupling is left out, so the electronic permittivity and the figures that follow from it may be far off.", "The static permittivity is too unsure to count as a result. A vibration at Γ is imaginary, at 24i cm⁻¹, so in r²SCAN+rVV10 the crystal would distort, unless zero-point motion or heat holds it. The ions' response holds only at a minimum. Moving the atoms along the vibration at 24i cm⁻¹ would lower the space group to Pm. From the electrons and the real vibrations alone, the static permittivity would be 593 along b, and from 89.7 to 96.5 in the plane of a and c, with a mean of 260. That leaves out a polar vibration that came out imaginary or at zero, so a real crystal's value may be far higher for a field along that vibration's dipole.", "The lowest optical vibration's kinetic energy is 41% Sb, 31% Bi and 28% Se, and the highest one's 74% Se and 26% Bi.", "By site, the lowest vibration's kinetic energy is 41% Sb, 24% Se3, 17% Bi2 and 14% Bi3.", "Spin–orbit coupling closes the gap in r²SCAN+rVV10, so these values, which leave it out, may be far off.", "The structure's symmetry forbids piezoelectricity."]}, "run_times": {"this_property": ["r²SCAN+rVV10 finite-difference Γ-point phonons with their ground state (14 atoms, 84 k-points): 14 s on one H100 GPU.", "r²SCAN+rVV10 finite-difference Γ-point phonons with their ground state (14 atoms, 336 k-points): 20 min on 16 vCPUs (Intel Xeon 6975P-C).", "r²SCAN DFPT permittivity and Born charges with their ground state (14 atoms, 84 k-points, 450-point k-mesh for the density and further k-points of its own for the field's response): 4.3 min on 32 vCPUs (AMD EPYC).", "Together these used 7.5 vCPU-hours and 14 s of an H100."]}}